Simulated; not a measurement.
{"formula": "Li2ZnGeF6", "space_group": "R3", "property": "effective masses", "method": {"name": "r²SCAN without spin–orbit coupling or phonons, as the bare bands' conductivity masses, averaged over each edge's carriers at 300 K", "program": "The DFT code and BoltzTraP2 26.3.1", "known_error": "We have no test on bands as narrow as its holes', whose masses depend strongly on the functional, and whose real carriers often hop as small polarons, while in our tests the electrons' masses of 12 semiconductors were 8% off HSE06's."}, "notes": ["A carrier's mass is the harmonic mean over directions.", "The distance to the next band is the least at one k-point, among the states within 0.1 eV of the edge.", "Coordinates of k are in the reciprocal axes of the conventional cell.", "The remaining notes are on the crystal's structure and ground state.", "The gap of a halide in r²SCAN is typically 25 to 35% too narrow, by our tests."], "structure": {"cell": {"a": 5.265, "c": 13.821}, "sites": [["Li", "3a", 0, 0, 0], ["Li", "3a", 0, 0, 0.4911], ["Zn", "3a", 0, 0, 0.2017], ["Ge", "3a", 0, 0, 0.7067], ["F", "9b", -0.0001, 0.305, 0.6022], ["F", "9b", 0.0215, 0.606, 0.7676]], "relaxed_in": "r²SCAN", "starting_structure": "a calculated one from the Alexandria database"}, "values": {"electron_mass_mₑ": 0.88, "electron_masses_by_direction_mₑ": {"in the ab plane": 0.84, "along c": 0.97}, "electron_density_of_states_mass_mₑ": 0.86, "effective_density_of_conduction_states_at_300_K_per_cm3": 2e+19, "conduction_bottom_at": "zone-boundary point k = (0, 0, 1.5)", "distance_to_the_next_conduction_band_eV": 2.37, "hole_mass_mₑ": 3.7, "hole_masses_by_direction_mₑ": {"in the ab plane": 4.5, "along c": 2.6}, "hole_density_of_states_mass_mₑ": 14, "effective_density_of_valence_states_at_300_K_per_cm3": 1.3e+21, "valence_top_at": "zone-boundary point k = (0, 0.5, 1)", "distance_to_the_next_valence_band_eV": 1.96}, "ground_state": {"method": "r²SCAN", "program": "dft", "energy_above_hull_meV_per_atom": 136, "magnetic_order": "none"}, "run_times": {"this_property": ["r²SCAN single point with band energies, 2 runs (10 atoms, 98 k-points): 5 s (bands at 1 k-point) and 10 s (bands at 78 k-points) on 4 vCPUs (Intel Xeon).", "r²SCAN single point with band energies, 4 runs (10 atoms, 98 k-points): from 10 s (bands at 264 k-points) to 19 s (bands at 320 k-points) on 16 vCPUs (Intel Xeon), summing to 51 s.", "BoltzTraP2, band interpolation and Boltzmann transport (10 atoms, 2 bands, 598 irreducible k-points): 7 s on 4 vCPUs (AMD EPYC).", "Together these used 15 vCPU-minutes."]}}